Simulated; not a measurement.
{"formula": "YSc2Cu9", "space_group": "R-3m", "property": "electric field gradients and quadrupole couplings", "method": {"name": "r²SCAN", "program": "dft", "known_error": "In our tests on 74 crystals, 83 quadrupole couplings of various elements lay typically 10% from the measured ones, and within 25% four times in five, though small ones can be far off."}, "notes": ["The gradients are for atoms at rest. Vzz is the tensor's principal value of largest size. A coupling is the size of eQVzz/h, for the isotope's tabulated quadrupole moment Q (Stone, IAEA, INDC(NDS)-0833, 2021). A site's number counts its element's sites in the structure's order."], "caution": "Some of these results are doubtful; see the notes after them.", "structure": {"cell": {"a": 4.995, "c": 24.331}, "sites": [["Y", "3a", 0, 0, 0], ["Sc", "6c", 0, 0, 0.1443], ["Cu", "3b", 0, 0, 0.5], ["Cu", "6c", 0, 0, 0.3327], ["Cu", "18h", 0.166, 0.834, 0.249]], "relaxed_in": "r²SCAN", "starting_structure": "a calculated one from the Alexandria database"}, "values": {"sites": {"Y": {"Vzz_1e21_V_per_m2": 5.83, "asymmetry": 0.0}, "Sc": {"Vzz_1e21_V_per_m2": null}, "Cu1": {"Vzz_1e21_V_per_m2": -3.54, "asymmetry": 0.0, "Vzz_axis": "along c", "isotope": "63Cu", "quadrupole_coupling_size_MHz": 18.8, "highest_NQR_line_MHz": 9.4}, "Cu2": {"Vzz_1e21_V_per_m2": -3.24, "asymmetry": 0.0, "Vzz_axis": "along c", "isotope": "63Cu", "quadrupole_coupling_size_MHz": 17.2, "highest_NQR_line_MHz": 8.61}, "Cu3": {"Vzz_1e21_V_per_m2": 3.47, "asymmetry": 0.9, "Vzz_axis": "at right angles to c", "isotope": "63Cu", "quadrupole_coupling_size_MHz": 18.4, "highest_NQR_line_MHz": 10.4}}}, "ground_state": {"method": "r²SCAN", "program": "dft", "energy_above_hull_meV_per_atom": 10, "magnetic_order": "none"}, "notes_on_the_results": {"notes": ["In 10²¹ V/m², Vzz comes out as −0.14 (asymmetry 0.00) at Sc. That isn't given as a value, since it changes much with the k-points.", "By Löwdin's projections, Cu1's d orbitals hold 9.72 electrons, and dxy + dx²−y² − (dxz + dyz)/2 − dz² is −0.02, with z along the axis of Vzz; Cu2's d orbitals hold 9.75 electrons, and dxy + dx²−y² − (dxz + dyz)/2 − dz² is 0.00, with z along the axis of Vzz; Cu3's d orbitals hold 9.74 electrons, and dxy + dx²−y² − (dxz + dyz)/2 − dz² is +0.01, with z along the axis of Vzz. These counts move charge from anions to cations, so they compare only between sites with like neighbours, and to about 0.03 electron. A positive imbalance makes Vzz more positive, but uneven p orbitals, which aren't counted, often outweigh it.", "At Y, a coarser mesh of k-points may change the gradient by up to a quarter, or by 0.04 × 10²¹ V/m² where it is small.", "Where the asymmetry is near 1, Vzz's sign and axis say little."]}, "run_times": {"this_property": ["r²SCAN single point with electric field gradients (12 atoms, 1,323 k-points): 15 s on 16 vCPUs (AMD EPYC).", "r²SCAN single point with electric field gradients (12 atoms, 500 k-points): 37 s on 4 vCPUs (Intel Xeon).", "r²SCAN single point (12 atoms, 500 k-points): 48 s on 4 vCPUs (Intel Xeon).", "Together these used 9.7 vCPU-minutes."]}}